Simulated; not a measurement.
{"material": "amorphous Si₄₉Al₃₄Ca₁₇ oxide", "nominal_atomic_percent": {"Al": 12.78, "Ca": 6.39, "O": 62.41, "Si": 18.42}, "how_its_cells_were_made": "The learned potential PET-MAD-S 1.6 cooled 6 melts of about 97 atoms (starting temperature 3800 to 4400 K) at 84 to 96 K/ps, with its pressure corrected to DFT's, to 45% of their starting temperature, and then to 300 K in a few ps. VASP, in r²SCAN+rVV10 without spin, then relaxed each glass's atoms and volume at 0 K. Springs kept the hot anions from pairing. So fast a quench leaves more disorder than a real glass has, and the composition may really crystallise or unmix.", "cell": "Number 2 of 6. One cell's values scatter about the glass's.", "atoms_in_the_cell": {"Al": 12, "Ca": 6, "O": 60, "Si": 18}, "structure": {"method": "A learned potential's quench, last relaxed in r²SCAN+rVV10 by our DFT code.", "cubic_cell_side_angstrom": 10.834, "positions_angstrom": {"Al": [[1.5, 4.51, 0.52], [7.09, 4.12, 4.95], [0.28, 9.04, 2.11], [3.98, 9.2, 6.7], [8.72, 5.91, 10.3], [9.99, 3.95, 6.52], [8.49, 10.11, 3.98], [9.31, 2.08, 4.25], [1.66, 5.41, 8.33], [10.21, 3.43, 9.57], [1.8, 1.17, 0.82], [3.61, 6.7, 10.51]], "Ca": [[7.9, 3.14, 1.43], [3.46, 9.3, 1.85], [4.45, 3.63, 1.26], [5.88, 7.71, 4.73], [0.79, 0.56, 5.84], [1.31, 3.48, 3.5]], "O": [[5.99, 5.43, 7.46], [4.7, 7.76, 0.68], [1.9, 1.5, 7.95], [6.78, 9.38, 0.62], [8.28, 4.62, 6.29], [3.6, 3.02, 3.22], [7.9, 3.02, 3.92], [8.85, 9.73, 9.85], [7.3, 6.82, 10.79], [0.44, 0.09, 1.35], [3.23, 5.24, 7.63], [1.54, 9.21, 3.32], [1.86, 1.36, 4.12], [5.39, 9.68, 5.74], [3.06, 5.32, 0.55], [6.68, 0.43, 9.63], [6.86, 10.59, 3.68], [8.73, 5.53, 2.33], [1.24, 8.46, 0.65], [4.69, 6.7, 9.22], [0.5, 5.06, 1.89], [6.31, 4.74, 1.84], [3.7, 10.25, 8.05], [0.11, 8.51, 8.92], [4.13, 1.75, 6.86], [9.08, 4.2, 10.64], [9.82, 1.95, 2.52], [1.78, 6.99, 4.97], [6.66, 7.39, 2.37], [0.01, 1.88, 10.13], [8.28, 8.6, 4.74], [6.14, 2.66, 0.07], [0.92, 4.44, 9.63], [10.57, 5.52, 4.29], [2.47, 9.39, 5.77], [8.56, 5.79, 8.57], [10.4, 7.55, 2.63], [9.97, 3.07, 7.93], [10.51, 2.95, 5.19], [8.93, 9.31, 7.27], [10.26, 7.52, 6.06], [0.52, 5.31, 6.78], [6.29, 2.55, 8.15], [9.46, 9.95, 2.49], [4.41, 7.48, 6.72], [9.46, 0.44, 4.84], [10.69, 0.09, 8.21], [4.46, 0.62, 4.1], [8.45, 0.73, 0.74], [7.59, 7.16, 6.6], [1.93, 6.86, 9.52], [1.82, 2.89, 1.08], [4.25, 1.61, 9.47], [10.24, 6.73, 10.64], [6.86, 5.7, 4.23], [5.66, 3.58, 5.71], [6.49, 1.17, 5.88], [3.16, 0.71, 1.88], [3.84, 8.17, 3.77], [1.97, 0.3, 10.13]], "Si": [[5.88, 1.86, 9.57], [9.77, 0.55, 1.72], [5.64, 2.32, 6.67], [0.89, 0.96, 9.14], [3.29, 1.46, 3.38], [6.35, 7.8, 0.79], [7.56, 5.71, 7.35], [8.78, 8.15, 6.18], [0.62, 7.66, 10.21], [4.55, 6.19, 7.72], [0.41, 6.39, 5.5], [7.13, 5.83, 2.64], [5.81, 0.13, 4.84], [10.26, 5.99, 2.68], [7.64, 10.47, 10.62], [9.82, 9.6, 8.57], [2.42, 8.44, 4.46], [3.49, 0.99, 8.16]]}}, "density": {"method": "The volume that VASP's r²SCAN+rVV10 gave after the learned potential's quench.", "known_error": "It was 4% from the measured density (root mean square) in 45 oxide glasses and dense films.", "g_per_cm3": 2.65}, "thermal_conductivity": {"method": "Calculated by the harmonic theory of Allen and Feldman, in r²SCAN+rVV10 without spin, by our plane-wave PAW DFT code. That relaxed the cell's atoms again at its volume, to 0.003 eV/Å, and found its force constants by perturbation theory, at 500 eV and Γ. They were interpolated to 4×4×4 wavevectors, with the long-ranged forces of the Born charges. A mode's diffusivity sums its couplings to the others by the heat flux, and we gave that sum's delta function a Gaussian's standard deviation of 1.5 meV, which is four spacings of the lower half of the modes. The modes have Bose–Einstein statistics, and the structure is frozen at every temperature. Anharmonicity, the long free paths of sound waves, any electrons' heat and a film's interfaces are left out.", "known_error": "It usually reads low, and it failed its check on films. For about 55 bulk oxide glasses at room temperature, it gave a median 0.8 of the measured value, and 0.65 to 1.1 for eight in ten. About a quarter of those were measured as diffusivities, which we multiplied by our own heat capacities. For 19 oxide and nitride films the median was 0.8 too, but that range was 0.5 to 1.6, and it predicted the changes between one laboratory's films no better than assuming none. In–Zn and In–Ga–Zn oxides read 0.45 to 0.75, and no oxide of Hf or Zr could be checked. Other temperatures are nearly unchecked, and the cold values can be much lower still, as Si₃N₄'s was at 100 K.", "at_300_k_w_per_m_k": 0.959, "along_x_y_and_z_at_300_k_w_per_m_k": [0.975, 0.925, 0.976], "by_temperature_w_per_m_k": {"100 K": 0.463, "150 K": 0.658, "200 K": 0.793, "250 K": 0.889, "300 K": 0.959, "400 K": 1.05, "500 K": 1.11, "600 K": 1.14}}, "dielectric_response": {"method": "Perturbation theory in r²SCAN+rVV10 by our DFT code, on a shifted 2×2×2 mesh, with the ions' part from the harmonic modes at Γ. One soft mode can dominate that part in a cell.", "known_error": "These weren't themselves checked against measurements. In 356 oxide cells both constants were a median 2% above those of a method in VASP, whose static constant erred by about 25% against measured oxides. That one was 1.6 to 1.8 times too high for five of nine films with much La or Zr, and only 0.4 to 0.6 of the four highest measured constants, those of Nb₂O₅, SrTa₂O₆, LaLuO₃ and a bismuth borate.", "electronic_dielectric_constant": 2.49, "static_dielectric_constant": 6.17, "mean_born_charges_e": {"Al": 2.66, "Ca": 2.35, "O": -1.71, "Si": 3.15}}, "run_times": ["r²SCAN+rVV10 relaxation, perturbation theory with a field and Allen–Feldman sums in our DFT code (96 atoms): 333 s on 16 vCPUs (AMD EPYC)."]}